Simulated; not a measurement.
{"formula": "ZrPd", "space_group": "Cmcm", "property": "a calculation that gave no result", "of": "relaxed structure and ground state", "method": {"name": "AM05", "program": "VASP 6.6.1", "in_general": "The crystal is relaxed with density functional theory in VASP, a plane-wave PAW code, using AM05, a GGA functional, with spin. DFT starts from a learned potential's guess (PET-MAD or PET-OMat) where that lies near the starting structure, and from the starting structure too where the guess goes far. A few collinear magnetic orders are tried wherever a moment survives, and the relaxation keeps the starting symmetry unless such an order lowers it. All this is at 0 K, for perfectly ordered crystals, without zero-point energy, spin–orbit coupling, a Hubbard U or long-range dispersion forces. VASP gives the energies, forces and stresses, and our own optimiser moves the atoms and the cell, with the stress corrected for the finite cutoff."}, "notes": ["Its times may leave out other runs that it had begun."], "structure": {"relaxed_in": null, "starting_structure": "a calculated one from the Materials Project", "before_relaxation": {"space_group": "Cmcm", "cell": {"a": 3.377, "b": 10.417, "c": 4.333}, "sites": [["Zr", "4c", 0, 0.1408, 0.25], ["Pd", "4c", 0, 0.4108, 0.25]]}}, "notes_on_the_results": {"notes": ["The electrons did not reach self-consistency."]}, "run_times": {"this_calculation": ["VASP, AM05 single point (4 atoms, 72 k-points, spin-polarised, light settings): 20 s on 16 vCPUs (AMD EPYC).", "The learned potential PET-OMat, finite-difference Hessian to precondition DFT's relaxation (4 atoms): 8 s on 4 vCPUs (Intel Xeon).", "VASP, AM05 relaxation, with its SCF unconverged, 2 runs (4 atoms, 270 k-points): 45 to 49 s each on 16 vCPUs.", "VASP, check of an input that wasn't run, unfinished: 1 s on 16 vCPUs (Intel Xeon).", "Together these used 31 vCPU-minutes."]}}